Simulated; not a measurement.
{"formula": "ScTaCo2Sb2", "space_group": "Pmn2_1", "property": "Mössbauer parameters", "of": {"nucleus": "121Sb"}, "method": {"name": "r²SCAN", "program": "dft", "known_error": "In our tests its isomer shifts missed 16 measured ones by 0.5 mm/s on average, and its quadrupole couplings missed 83 measured ones of various elements, three of them Sb's, by 10% in the median."}, "notes": ["The parameters are for atoms at rest. Velocities are for the γ ray of 37.13 keV. The coupling is eQVzz, for the ground level's tabulated quadrupole moment Q of −543 mb (Stone, IAEA, INDC(NDS)-0833, 2021). A site's number counts its element's sites in the structure's order.", "The isomer shift is against InSb, from the density at the nucleus by a straight line that is fitted to the measured shifts of 16 sites. In our tests that line put InSb itself at +0.47 mm/s, and not at zero. How well it ranks similar crystals hasn't been tested.", "Spin–orbit coupling is left out, which can move the gradients at and beside Ta and Sb. In our tests it moved some heavy elements' by next to nothing, and Bi's in Bi₂Se₃ by over half.", "The remaining notes are on the crystal's structure and ground state.", "r²SCAN puts the magnetic metals Cr, Fe and Co too low in energy beside many of their compounds, so one that has been made can seem unstable, most of all where that element is among its competing phases."], "caution": "The crystal's structure or ground state is in some doubt; see the notes after the results.", "structure": {"cell": {"a": 4.22, "b": 8.455, "c": 5.975}, "sites": [["Sc", "2a", 0, 0.1231, 0], ["Ta", "2a", 0, 0.6246, 0.0157], ["Co", "2a", 0, 0.3862, 0.2725], ["Co", "2a", 0, 0.8601, 0.2434], ["Sb", "2a", 0, 0.1241, 0.4999], ["Sb", "2a", 0, 0.6277, 0.5176]], "relaxed_in": "r²SCAN", "starting_structure": "a calculated one from the Open Quantum Materials Database"}, "values": {"sites": {"Sb1": {"isomer_shift_mm_per_s": 2.84, "quadrupole_coupling_mm_per_s": -1.61, "Vzz_1e21_V_per_m2": 3.68, "asymmetry": 0.54, "Vzz_axis": "at 87° to its shortest bond (to Co)"}, "Sb2": {"isomer_shift_mm_per_s": 3.09, "quadrupole_coupling_mm_per_s": 1.5, "Vzz_1e21_V_per_m2": -3.41, "asymmetry": 0.32, "Vzz_axis": "at 52° to its shortest bond (to Co)"}}, "mean_isomer_shift_mm_per_s": 2.96}, "ground_state": {"method": "r²SCAN", "program": "dft", "energy_above_hull_meV_per_atom": 10, "magnetic_order": "none"}, "notes_on_the_results": {"notes": ["By Löwdin's projections, Sb1's valence shell holds 1.51 s and 3.83 p electrons, of which the p orbital along the axis of Vzz holds 1.26 electrons, and the two across it 1.28 each on average; Sb2's valence shell holds 1.49 s and 3.75 p electrons, of which the p orbital along the axis of Vzz holds 1.26 electrons, and the two across it 1.24 each on average. These counts move charge from anions to cations, so they compare only between sites with like neighbours, and to about 0.03 electron. In our tests an imbalance of under 0.2 electron followed the gradient poorly. In a few test crystals an s electron was worth about −19 mm/s of shift, and a p electron +1.", "The remaining notes are on the crystal's structure and ground state.", "The crystal lies 10 meV per atom above another structure of this formula, one from our own calculations in space group I-42d.", "Without spin–orbit coupling, a narrow gap in r²SCAN of a compound of Sb, Te, Hg or Tl can be too wide as well as too narrow."]}, "run_times": {"this_property": ["r²SCAN single point with electric field gradients (12 atoms, 200 k-points): 39 s on 4 vCPUs (AMD EPYC).", "r²SCAN single point (12 atoms, 200 k-points): 53 s on 4 vCPUs (AMD EPYC).", "Together these used 6.1 vCPU-minutes."]}}